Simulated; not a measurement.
{"formula": "La4CoTe", "space_group": "C2/c", "property": "electric field gradients and quadrupole couplings", "method": {"name": "r²SCAN", "program": "dft", "known_error": "In our tests on 74 crystals, 83 quadrupole couplings of various elements lay typically 10% from the measured ones, and within 25% four times in five, though small ones can be far off."}, "notes": ["The gradients are for atoms at rest. Vzz is the tensor's principal value of largest size. A coupling is the size of eQVzz/h, for the isotope's tabulated quadrupole moment Q (Stone, IAEA, INDC(NDS)-0833, 2021). A site's number counts its element's sites in the structure's order.", "Spin–orbit coupling is left out, which can move the gradients at and beside Te. In our tests it moved some heavy elements' by next to nothing, and Bi's in Bi₂Se₃ by over half."], "caution": "Some of these results are doubtful; see the notes after them.", "values": {"sites": {"La1": {"Vzz_1e21_V_per_m2": -5.98, "asymmetry": 0.15, "isotope": "139La", "quadrupole_coupling_size_MHz": 29.8, "highest_NQR_line_MHz": 6.36}, "La2": {"Vzz_1e21_V_per_m2": 6.47, "asymmetry": 0.43, "isotope": "139La", "quadrupole_coupling_size_MHz": 32.2, "highest_NQR_line_MHz": 6.77}, "Co": {"Vzz_1e21_V_per_m2": -9.52, "asymmetry": 1.0, "isotope": "59Co", "quadrupole_coupling_size_MHz": 96.7, "highest_NQR_line_MHz": 18.5}, "Te": {"Vzz_1e21_V_per_m2": 1.58, "asymmetry": 0.59}}}, "structure": {"cell": {"a": 9.419, "b": 14.662, "c": 6.806, "beta": 124}, "sites": [["La", "8f", 0.114, 0.1948, 0.0882], ["La", "8f", 0.2379, 0.0529, 0.6772], ["Co", "4e", 0, 0.0175, 0.25], ["Te", "4e", 0, 0.6205, 0.25]], "relaxed_in": "r²SCAN", "starting_structure": "a calculated one from the Alexandria database"}, "ground_state": {"method": "r²SCAN", "program": "dft", "energy_above_hull_meV_per_atom": 109, "magnetic_order": "none"}, "notes_on_the_results": {"notes": ["By Löwdin's projections, Co's d orbitals hold 7.96 electrons, and dxy + dx²−y² − (dxz + dyz)/2 − dz² is +0.04, with z along the axis of Vzz. These counts move charge from anions to cations, so they compare only between sites with like neighbours, and to about 0.03 electron. A positive imbalance makes Vzz more positive, but uneven p orbitals, which aren't counted, often outweigh it.", "At La1, La2 and Te, a coarser mesh of k-points may change the gradient by up to a quarter, or by 0.04 × 10²¹ V/m² where it is small.", "Where the asymmetry is near 1, Vzz's sign and axis say little.", "The remaining notes are on the crystal's structure and ground state.", "Started from a learned potential's guess instead, DFT relaxes the crystal into another form, with space group C2/c and 33.56 Å³ per atom, which is 19 meV per atom lower, and which the energy above the hull doesn't count."]}, "run_times": {"this_property": ["r²SCAN single point with electric field gradients, 2 runs (12 atoms): 28 s (240 k-points) and 36 s (480 k-points) on 16 vCPUs (Intel Xeon).", "r²SCAN single point (12 atoms, 240 k-points): 95 s on 16 vCPUs (Intel Xeon).", "Together these used 42 vCPU-minutes."]}}